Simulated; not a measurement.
{"formula": "CrMnP", "space_group": "P-62m", "property": "optical response and colour of a metal", "method": {"name": "r²SCAN", "program": "dft", "known_error": "In our tests on 21 metals, its reflectance near 633 nm missed the measured one by 4 percentage points in the median, but by 19 to 28 in copper, TiN and AuAl₂, and in an earlier test by 38 in VN."}, "notes": ["The spectrum is that of independent particles, without local fields or spin–orbit coupling. The free electrons' damping isn't calculated, but taken as 0.1 eV. The transitions between bands are smeared by 0.1 eV, and their lifetimes, which would smooth peaks and dips, are left out.", "A reflectance is a flat surface's at normal incidence, and the colour is that of its mirror reflection in daylight. They and ε are means over polarisations. The film is free-standing and has that mean ε, and the sunlight is AM1.5G. The sphere is far smaller than the wavelength, and a value for a range is a mean over photon energy.", "These are the figures of the magnetic order that is given, and can change much with that order. The plasma energy and colour can be far off if the moments are false.", "The lowest plasmon is taken as the first energy at which ε₁ rises through zero with an ε₂ under 2, or under 5 if that zero is sharp. The strongest peak of energy loss can lie far higher. Over 8 eV ε₁ often grazes zero, so the plasmon can be many eV wide, and another zero could have counted. Its energy hasn't been tested against measurement.", "The remaining notes are on the crystal's structure and ground state.", "r²SCAN puts the magnetic metals Cr, Fe and Co too low in energy beside many of their compounds, so one that has been made can seem unstable, most of all where that element is among its competing phases.", "r²SCAN can give a metal moments that are too large, or that the real one lacks, and can choose the wrong order.", "r²SCAN's large moments on Cr or Mn made several metals' volumes over 5% too large in our tests."], "caution": "The crystal's structure or ground state is in some doubt; see the notes after the results.", "values": {"unscreened_plasma_energy_of_free_electrons_eV": 2.08, "least_unscreened_plasma_energy_over_polarisations_eV": 1.81, "polarisation_of_plasmon_and_onset": "along c", "lowest_plasmon_eV": 19.75, "interband_onset_eV": null, "reflectance_percent": {"450 nm": 42, "550 nm": 45, "633 nm": 51, "650 nm": 50}, "permittivity_at_633_nm": {"ε1": 3.8, "ε2": 20}, "interband_ε2": {"0.5 eV": 25, "0.75 eV": 31, "1 eV": 25, "1.25 eV": 26, "1.5 eV": 26, "2 eV": 19, "3 eV": 13, "5 eV": 8.4}, "colour_CIELAB": {"L*": 74, "a*": 3, "b*": 4, "C*": 5}, "sunlight_absorbed_by_an_opaque_piece_percent": 50, "daylight_through_a_10_nm_film_percent": 29, "width_of_hyperbolic_range_eV": 0.0, "absorption_of_a_small_sphere_in_water_um2_per_um3": {"400 to 700 nm": 15, "700 to 1350 nm": 4.6}, "mean_interband_ε2_from_800_to_2500_nm": 27}, "structure": {"cell": {"a": 6.247, "c": 3.631}, "sites": [["Cr", "3f", 0.3936, 0, 0], ["Mn", "3g", 0.7419, 0, 0.5], ["P", "1a", 0, 0, 0], ["P", "2d", "1/3", "2/3", 0.5]], "relaxed_in": "r²SCAN", "starting_structure": "a calculated one from the Open Quantum Materials Database"}, "ground_state": {"method": "r²SCAN", "program": "dft", "energy_above_hull_meV_per_atom": 21, "magnetic_order": "ferrimagnetic"}, "notes_on_the_results": {"notes": ["The free electrons' plasma energy is 2.08 eV (1.8 across c and 2.5 along c). The plasmon is given for light polarised along c, where the crystal conducts best. That polarisation's ε₁ first rises through zero at 0.35 eV, but with an ε₂ of 29 that is too damped to count as a plasmon. The lowest zero that is sharp, or has little loss, is the plasmon at 19.75 eV.", "Up to 8 eV, the mean ε₂ of the transitions between bands has local peaks of 33 at 0.7 eV and 9.3 at 5.4 eV. For light polarised along c, the ε₂ of the transitions between bands is already over 1 at 0.3 eV, the lowest energy that is looked at, so no onset is given. A clear window, in which it stays under 1 just above the plasmon, is looked for only where the plasmon lies under 5 eV.", "At 633 nm, depending on the polarisation, it reflects 52% across c and 48% along c, a contrast of 4 points.", "The absorption of a small sphere of it in water has no strong, clear peak between 0.5 and 5 eV, but rises to 40 μm² per μm³ by 5 eV. The sphere's plasmon needs ε₁ near −3.5 and a small ε₂.", "From 6.11 eV to 6.72 eV, ε₁ is negative for one polarisation and positive for another, and that is the widest of several such stretches. But to count as hyperbolic it has to be larger in size than ε₂ in both, and no such range is 0.05 eV wide. Within that stretch it comes nearest at 6.32 eV, where ε is −1.1 + 8.0i across c and 1.4 + 7.6i along c.", "The remaining notes are on the crystal's structure and ground state.", "The crystal lies 21 meV per atom above another structure of this formula, one built by analogy with a form of CrFeP, in space group Pnma."]}, "run_times": {"this_property": ["r²SCAN single point with independent-particle optics (9 atoms, 896 k-points, 121 bands, k·p interpolation between the k-points, spin-polarised): 2.4 min on 4 vCPUs (AMD EPYC)."]}}